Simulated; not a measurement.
{"step": "Ru(C2H5)Cp(CO)2* → Ru(CH3CH)Cp(CO)2* + H*", "covered_by": "C2H5*, 7 in the cell, or 4.1 a nm²", "abbreviations": {"Cp": "cyclopentadienyl, C5H5"}, "face": "Ru(10-15)", "about": "Part of a network of reactions for the thermal atomic layer deposition of Ru on itself. The slab was cut from the crystal at rev-vdW-DF2's lattice (a = 2.711, c = 4.276 Å), and is 7.2 Å thick, with its lowest 50% of atoms held. It has narrow (0001) terraces, between steps of both close-packed sorts. In rev-vdW-DF2's tests of this slab with Cl, CO and an adatom, a finer k-mesh than the energies' moved an energy of adsorption by up to 0.01 eV (0.6%), a wider cell (where the site was the same) by 0.01 eV (0.6%), and more held layers by 0.13 eV (7.0%), where the percentages are of those energies' mean size.", "method": "Plane-wave PAW DFT in our DFT code. rev-vdW-DF2 made the structures and vibrations, from starts that learned potentials proposed, and r²SCAN+rVV10, optB88-vdW and RPBE are single points on those structures. optB88-vdW is close kin to rev-vdW-DF2, so their agreement shows little. RPBE has no dispersion, so it binds large fragments too weakly, to the slab and to each other. A star marks what is adsorbed. Energies are electronic, with no zero-point energy unless they say so. PET-MAD ran with D3 dispersion. The slab is Ru100, with its lowest 50 atoms held, in a cell of 1.69 nm² by 25 Å, with a dipole correction. Its k-mesh is 2×2 shifted for structures and 2×2 shifted for energies, which are extrapolated from a Gaussian smearing of 0.2 eV. Each energy had a search for lower electronic states. rev-vdW-DF2's also tested for a magnet, and the other methods have spin only where it found one. In a bond or a structure the slab's atoms are marked (s) and the layer's (l), and z is from the slab's highest atom under the layer alone. Atoms count as bonded within 1.22 times the sum of their covalent radii plus 0.1 Å, and hollows of different stacking aren't told apart. Wavenumbers are with the slab held still, so by the reduced mass the stretch of a bond to one of its atoms is too low, by up to about half where that atom is much the lighter. The layer is held still too, so the stretch of a heavy atom's bond to one of its light atoms can be several times too low. The layer's copies are spectators, and whatever the equation names is added to them. Every structure has that same count, which stay whole on the slab but are arranged anew, and its energy is taken against the layer alone, as its own search arranged it, which needn't be the lowest way. What is added can squeeze the spectators into the rest of a small cell, which can cost more than on a wide face at this coverage. Only a metal atom that is added, bare or in a complex, may bond to spectators, and not if one of its ligands is their like. Any other bond to one counts as another species, and so as another step. Whether such a layer would form, or last at a process's temperature, isn't tested here. Each reactant and product is at its lowest found, in a cell of its own with the whole layer. But Ru(C2H5)Cp(CO)2* was sought by landing the free molecule, so a lower form may lie behind a barrier. A path may pass through such a form, and the values still count from the given one.", "the_layer_alone_in_rev-vdW-DF2": {"copies_by_their_bonds": {"C to 2 Ru; H to 1 Ru": 5, "C to 1 Ru": 2}}, "search": "The learned potential PET-MAD began 18 scans and 40 guesses with the bonds half made, tried tops in 64 further arrangements of the spectators, and refined the lowest. DFT tried 3 of its lowest paths, and a lower one may exist. Moves between sites, of the spectators too, are taken to be faster than the step.", "known_errors": ["Against 15 barriers of small molecules on Ru, Rh, Ir and NiAl, derived from measurements (three are those of functionals that match molecular beams, one of them RPBE), the mean absolute error was 0.41 eV (46% of the mean size) in rev-vdW-DF2, 0.50 (55%) in r²SCAN+rVV10, 0.35 (39%) in optB88-vdW and 0.16 (18%) in RPBE. On average rev-vdW-DF2 put the 7 from the gas 0.56 eV (77%) too low, the 5 splittings on the surface 0.29 eV (31%) too low and the 3 recombinations 0.28 eV (22%) too high. In rev-vdW-DF2, 29 differences between them of over 0.2 eV (0.87 on average) were 58% off, and 86% had the right sign. So rev-vdW-DF2 missed our pass mark (0.2 eV and 25%, with differences under 50% off and 85% right in sign). RPBE met it. Trends between faces are barely tested. No measured case had a halogen, a precursor or a large ligand, or was on Mo or a silicide.", "In all 26 whole reactions that were checked against tabulated enthalpies (of metal halides, carbonyls and RuO₄), all four methods put the way from the gaseous precursor to the film too far uphill, by a mean 1.6 to 1.9 eV a molecule (47% to 57% of the mean size). Their spread doesn't show this error, and how it's shared among the steps is unknown.", "That check is of clean faces. Among spectators only two values were checked, water's binding among O on Ru and CO's barrier to burning among O on Rh (with 0.44 of a layer, against the measured 0.5), and the mean absolute error was 0.18 eV (20% of the mean size) in rev-vdW-DF2, 0.33 (37%) in r²SCAN+rVV10, 0.18 (21%) in optB88-vdW and 0.27 (30%) in RPBE. These are too few for a pass.", "A lower arrangement may exist. A fragment that is no step's reactant has seldom had such a start.", "Of 161 random states and tops on covered faces, a search twice as long from another seed found one lower by over 0.1 eV for 29 (18%), by 1.12 eV at most, and only a higher one for 25. It found one for 1 of the 2 that had none.", "In 14 random cases with no spin in the narrower cells, VASP's r²SCAN+rVV10 gave the saddles' heights over their two ends within 0.008 eV of this program's on average (1.0% of their mean size), and 0.04 eV at worst."], "outcome": "The top is a saddle that was converged on DFT's forces, with a negative curvature along its mode. DFT relaxations from its two sides gave the structures before and after it. Those could stop at 0.05 eV/Å, so either may be a shelf and no true minimum.", "top_above_the_reactants_eV": {"covered": {"rev-vdW-DF2": 0.05, "r²SCAN+rVV10": 0.05, "optB88-vdW": 0.09, "RPBE": 0.1, "range": "0.05 eV, of values near zero (0.04 eV without RPBE)"}}, "top_above_the_free_molecule_eV": {"covered": {"rev-vdW-DF2": -1.97, "r²SCAN+rVV10": -2.45, "optB88-vdW": -1.82, "RPBE": 1.15, "range": "3.60 eV, 195% of their mean size (0.63 eV without RPBE)", "signs": "differ, but only by RPBE's"}, "clean": {"rev-vdW-DF2": -2.8, "r²SCAN+rVV10": -3.3, "optB88-vdW": -2.61, "RPBE": -0.45}}, "rise_of_the_top_from_the_clean_face_eV": {"rev-vdW-DF2": 0.83, "r²SCAN+rVV10": 0.85, "optB88-vdW": 0.78, "RPBE": 1.6, "range": "0.82 eV, 81% of their mean size (0.07 eV without RPBE)", "signs": "agree"}, "rates": {"about": "By transition-state theory, at kT/h over the highest in free energy of the top and the two sides, with no tunnelling, diffusion or count of equivalent paths. Where two fragments meet, a constant is per site, and is to be multiplied by both coverages. The adsorbate's atoms vibrate harmonically on a rigid slab, with imaginary modes and those under 50 cm⁻¹ raised to that, which understates the entropy of what is loosely bound. They leave out the layer's own vibrations and the entropy of its arrangements. The products apart have no energy here, so no rise to them is counted.", "°C": [200, 300, 400], "forward": {"rev-vdW-DF2_zero_point_change_to_the_top_eV": -0.1, "rev-vdW-DF2_prefactor_over_the_top_at_300_°C_per_s": "6.8e+12", "log10_rate_constant_per_s": {"rev-vdW-DF2": [13.0, 13.1, 13.1], "r²SCAN+rVV10": [13.0, 13.1, 13.1], "optB88-vdW": [12.8, 12.9, 12.9], "RPBE": [12.7, 12.8, 12.9], "range": [0.3, 0.3, 0.2], "range_without_RPBE": [0.2, 0.2, 0.2]}}, "from_the_gas": {"about": "Of an ideal gas that is trapped at every collision, and then either leaves or takes this step, on 15 sites a nm². It assumes a free way to where the path begins, which may be a ready hole in the layer, so the real chance may be orders of magnitude lower.", "collisions_per_site_and_s_at_10_Pa": [5100.0, 4600.0, 4300.0], "log10_chance_per_collision_if_the_way_in_is_free": {"rev-vdW-DF2": [0.0, 0.0, 0.0], "r²SCAN+rVV10": [0.0, 0.0, 0.0], "optB88-vdW": [0.0, 0.0, 0.0], "RPBE": [-18.0, -16.1, -14.7], "range": [18.0, 16.1, 14.7], "range_without_RPBE": [0.0, 0.0, 0.0]}}}, "in_rev-vdW-DF2": {"apart": {"Ru(C2H5)Cp(CO)2*": "Ru to 2 Ru; C to 1 Ru (×2); H to 1 Ru; C to 3 Ru; O to 1 Ru (×2)"}, "along_the_path": {"before": {"eV_against_the_top_on_the_structures_mesh": -0.05, "parting_C2–H4_Å": 1.22, "bonded": "Ru to 2 Ru; C to 1 Ru (×2); H to 1 Ru; C to 3 Ru; O to 1 Ru (×2)"}, "top": {"eV_against_the_top_on_the_structures_mesh": 0.0, "parting_C2–H4_Å": 1.45, "bonded": "Ru to 2 Ru; C to 1 Ru (×2); H to 1 Ru; C to 3 Ru; O to 1 Ru (×2)"}, "after": {"eV_against_the_top_on_the_structures_mesh": -0.25, "parting_C2–H4_Å": 2.12, "bonded": "Ru to 2 Ru; C to 1 Ru (×2); H to 3 Ru; C to 3 Ru; O to 1 Ru (×2)"}}, "at_the_top": {"bonds_to_the_slab_Å": {"Ru1–Ru(s)": [2.67, 2.69], "C2–Ru(s)": [2.2], "H4–Ru(s)": [1.74], "C19–Ru(s)": [2.17, 2.21, 2.24], "O20–Ru(s)": [2.26], "C21–Ru(s)": [1.94], "O22–Ru(s)": [2.24]}, "own_bonds_Å": {"Ru1–C2": 2.11, "C2–C5": 1.52, "Ru1–C9": 2.28, "Ru1–C11": 2.29, "C9–C11": 1.43, "Ru1–C13": 2.27, "C11–C13": 1.42, "Ru1–C15": 2.26, "C13–C15": 1.44, "Ru1–C17": 2.27, "C9–C17": 1.43, "C15–C17": 1.42, "Ru1–C19": 2.0, "C19–O20": 1.25, "Ru1–C21": 2.05, "C21–O22": 1.23}, "bader_charge_e": -1.05, "bader_charges_e": {"Ru1": 0.72, "C2": -0.3, "C5": 0.02, "C9": -0.1, "C11": -0.08, "C13": -0.11, "C15": -0.11, "C17": -0.09, "C19": 0.35, "O20": -1.09, "C21": 0.57, "O22": -1.15}, "work_function_eV": {"the_layer_alone": 4.06, "with_it": 3.75}, "wavenumbers_cm-1": "663i 51 57 66 110 118 133 151 163 175 198 264 278 286 295 325 326 332 366 402 408 432 440 508 529 547 575 580 595 785 804 812 817 818 886 893 942 984 989 1000 1011 1038 1046 1048 1106 1234 1244 1334 1339 1342 1405 1408 1412 1418 1435 1493 1591 2776 2883 2949 3008 3132 3138 3148 3150 3162", "to_the_nearest_spectators_Å": ["H7–H(l) 2.18", "H6–H(l) 2.18", "O20–H(l) 2.38"], "structure_Å": "Ru1 0.00 0.00 2.24; C2 -0.26 -1.98 1.56; H3 -1.32 -2.10 1.24; H4 0.17 -2.56 0.30; C5 0.13 -3.12 2.49; H6 0.15 -4.08 1.94; H7 1.12 -2.98 2.94; H8 -0.62 -3.23 3.30; C9 -0.06 1.63 3.84; H10 0.00 2.68 3.58; C11 1.04 0.77 4.13; H12 2.09 1.05 4.11; C13 0.53 -0.54 4.38; H14 1.12 -1.41 4.65; C15 -0.90 -0.49 4.25; H16 -1.60 -1.31 4.39; C17 -1.26 0.85 3.92; H18 -2.27 1.21 3.73; C19 1.50 0.73 1.13; O20 2.57 1.34 1.36; C21 -1.59 0.40 1.00; O22 -2.75 0.01 1.06; Ru(s) 1.12 -1.12 0.06; Ru(s) -0.25 1.34 -0.06; Ru(s) 2.40 1.15 -0.88; Ru(s) -3.49 -0.47 -1.00; H(l) 2.80 -3.38 1.62; H(l) -1.87 -4.88 1.92; H(l) 4.91 1.73 1.09"}}, "notes": ["Ru(C2H5)Cp(CO)2* is bound differently on the clean face (Ru to 4 Ru; C to 1 Ru (×4); O to 1 Ru (×2); C to 3 Ru), so the two faces' values are of unlike states.", "In RPBE the reactant lies above the free molecule at this structure, so barriers and rates from that state mean little there."], "doubts": ["The barrier to getting through the layer from the gas has no estimate here, and may be what limits this step."], "run_times": ["a search for a fragment's layers with the learned potential PET-MAD (219 atoms): 9,233 s on 16 vCPUs (Intel Xeon).", "anneals by molecular dynamics, and relaxations with a learned potential, and not DFT (149 atoms): 140 s on one shared H100.", "relaxations with a learned potential, and not DFT (149 atoms): 4 s on one shared H100.", "rev-vdW-DF2 relaxation of a slab in our DFT code, 4 runs (149 atoms): 444 to 847 s each on 16 vCPUs (AMD EPYC, Intel Xeon).", "rev-vdW-DF2 single point on a slab in our DFT code, with a search for lower electronic states, 3 runs (149 to 171 atoms): 68 to 1,629 s each on 16 vCPUs (AMD EPYC, Intel Xeon).", "a search for a fragment's poses with the learned potential PET-MAD (122 atoms): 2,779 s on 16 vCPUs (AMD EPYC).", "a search for a step's saddles with the learned potential PET-MAD, 2 runs (122 to 171 atoms): 2,431 to 4,952 s each on 16 vCPUs (AMD EPYC).", "a search for a fragment's poses among spectators with the learned potential PET-MAD (171 atoms): 3,021 s on 16 vCPUs (AMD EPYC).", "rev-vdW-DF2 search for a saddle and its ends in our DFT code, with the learned potential PET-MAD choosing the steps (171 atoms): 1,709 s on 16 vCPUs (AMD EPYC).", "r²SCAN+rVV10 single point on a slab in our DFT code, with a search for lower electronic states, 2 runs (149 to 171 atoms): 295 to 407 s each on 16 vCPUs (AMD EPYC).", "optB88-vdW single point on a slab in our DFT code, with a search for lower electronic states, 2 runs (149 to 171 atoms): 97 to 304 s each on 16 vCPUs (AMD EPYC, Intel Xeon).", "RPBE single point on a slab in our DFT code, with a search for lower electronic states, 2 runs (149 to 171 atoms): 66 to 76 s each on 16 vCPUs (AMD EPYC).", "rev-vdW-DF2 force constants of an adsorbate by finite differences in our DFT code, 4 runs (171 atoms): 1,517 to 4,370 s each on 16 vCPUs (AMD EPYC, Intel Xeon)."]}